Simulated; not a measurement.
{"formula": "KAg2CrCl6", "space_group": "R3", "property": "electric field gradients and quadrupole couplings", "method": {"name": "r²SCAN+U+rVV10 (U = 1 eV on Cr)", "program": "dft", "known_error": "In our tests on 74 crystals, none a known magnet or with a U, 83 quadrupole couplings lay typically 10% from the measured ones, but small ones can be far off, and in four salts with nearly degenerate d orbitals Fe's Mössbauer splittings were mostly 1.6 to 3 times too large."}, "notes": ["The gradients are for atoms at rest. Vzz is the tensor's principal value of largest size. A coupling is the size of eQVzz/h, for the isotope's tabulated quadrupole moment Q (Stone, IAEA, INDC(NDS)-0833, 2021). A site's number counts its element's sites in the structure's order.", "The gradients are those of the magnetic state, whose order, uneven filling of the orbitals or slight distortion can give a site a gradient or an asymmetry that the structure's symmetry forbids. Where it makes a site's atoms differ, the largest is given. An NQR line leaves out the hyperfine field of that order, which would split it.", "The remaining notes are on the crystal's structure and ground state.", "In our tests on five chlorides and bromides, the gap in r²SCAN with a U was up to 1.5 eV too narrow.", "r²SCAN+U+rVV10 can choose the wrong magnetic order, or give one to a crystal that really has none."], "caution": "Some of these results are doubtful; see the notes after them.", "structure": {"cell": {"a": 6.777, "c": 18.242}, "sites": [["K", "3a", 0, 0, 0], ["Ag", "3a", 0, 0, 0.1889], ["Ag", "3a", 0, 0, 0.7135], ["Cr", "3a", 0, 0, 0.5146], ["Cl", "9b", 0.0031, 0.2924, 0.4411], ["Cl", "9b", 0.0746, 0.7004, 0.259]], "relaxed_in": "r²SCAN+U+rVV10 (U = 1 eV on Cr)", "starting_structure": "a calculated one from the Alexandria database"}, "values": {"sites": {"K": {"Vzz_1e21_V_per_m2": 0.46, "asymmetry": 0.0, "isotope": "39K", "quadrupole_coupling_size_MHz": 0.667, "highest_NQR_line_MHz": 0.334}, "Ag1": {"Vzz_1e21_V_per_m2": 4.15, "asymmetry": 0.0}, "Ag2": {"Vzz_1e21_V_per_m2": -0.097, "asymmetry": 0.0}, "Cr": {"Vzz_1e21_V_per_m2": 0.07, "asymmetry": 0.0, "isotope": "53Cr", "quadrupole_coupling_size_MHz": 0.254, "highest_NQR_line_MHz": 0.127}, "Cl1": {"Vzz_1e21_V_per_m2": 11.7, "asymmetry": 0.66, "Vzz_axis": "towards a neighbouring Cr", "isotope": "35Cl", "quadrupole_coupling_size_MHz": 23.0, "highest_NQR_line_MHz": 12.3}, "Cl2": {"Vzz_1e21_V_per_m2": 9.85, "asymmetry": 0.82, "Vzz_axis": "towards a neighbouring Cr", "isotope": "35Cl", "quadrupole_coupling_size_MHz": 19.5, "highest_NQR_line_MHz": 10.8}}}, "ground_state": {"method": "r²SCAN+U+rVV10", "program": "dft", "energy_above_hull_meV_per_atom": 51, "magnetic_order": "ferromagnetic", "kind_of_order_is_decided_in_this_method": false}, "notes_on_the_results": {"notes": ["By Löwdin's projections, Cl1's p orbital along the axis of Vzz holds 1.73 electrons, and the two across it 1.92 each on average; Cl2's p orbital along the axis of Vzz holds 1.73 electrons, and the two across it 1.91 each on average. These counts move charge from anions to cations, so they compare only between sites with like neighbours, and to about 0.03 electron. In our tests an imbalance of under 0.2 electron followed the gradient poorly.", "Where the asymmetry is near 1, Vzz's sign and axis say little.", "The remaining notes are on the crystal's structure and ground state.", "Started from a learned potential's guess instead, DFT relaxes the crystal into another form, with space group R-3 and 26.15 Å³ per atom, which is 9 meV per atom lower, and which the energy above the hull doesn't count.", "The magnetic order is undecided, since the lowest states are too close to rank with confidence."]}, "run_times": {"this_property": ["r²SCAN+U+rVV10 single point with electric field gradients (10 atoms, 200 k-points, spin-polarised): 17 s on 16 vCPUs (AMD EPYC).", "r²SCAN+U+rVV10 single point (10 atoms, 200 k-points, spin-polarised): 34 s on 16 vCPUs (Intel Xeon).", "Together these used 14 vCPU-minutes."]}}